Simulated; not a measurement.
{"formula": "Sc3Mg2Cu3", "space_group": "Immm", "property": "orbital make-up of the electronic states", "method": {"name": "r²SCAN, with Löwdin's projections of the states", "program": "our DFT code", "known_error": "In our tests on 61 crystals, our DFT code and VASP agreed within 0.05 eV on a centre and 1 point on a share nine times in ten, but another choice of orbitals often changes a share by 10 to 60% of itself, and typically moves a centre by 0.1 eV, or by 0.3 for an early metal's d and 0.7 for a metal's p."}, "notes": ["Our DFT code projects the states on free atoms' orbitals, made orthogonal by Löwdin's method, and our own script averages over energy, so counts and shares are approximate.", "A shell's centre is the mean energy of the middle 80% of its filled states, over all its element's atoms, and its marks are the means around their 10% and 90% points. Its count includes its share of the bonds, so a formally empty shell has one too.", "Energies are from the Fermi level, and states are counted down to −12 eV, or −17 for Sc 3d. A shell may have gaps between its marks, so its centre is a mean and needn't be a level. Weight in a distant band can pull a mark far out, and the centre too.", "Densities of states are of both spins, and are converged to about 5%, except beside narrow peaks and in dips. Those at the Fermi level are averaged over about 0.1 eV, so beside a steep edge they take in its tail.", "The rest of the states lies in shells that aren't named, such as most elements' outer s, or in no orbital, as between the atoms. Most metals' empty p shells aren't projected on, so their neighbours' counts and shares take in part of that weight.", "The d shell of Sc is wide enough to take in part of the neighbours' states, so its weight in the filled states and at the Fermi level can be too high."], "values": {"filled_shells": {"Sc 3d": {"electrons_per_atom": 2.0, "centre_eV": -1.78, "lower_mark_eV": -4.0, "upper_mark_eV": -0.2}, "Cu 3d": {"electrons_per_atom": 9.7, "centre_eV": -3.34, "lower_mark_eV": -3.8, "upper_mark_eV": -2.8}}, "states_at_the_fermi_level_per_eV_per_atom": 0.66, "mean_states_per_eV_per_atom_in_ranges_from_the_fermi_level": {"−1.5 to 0 eV": 0.55, "−0.3 to 0 eV": 0.66, "0 to 0.3 eV": 0.64, "0 to 1.5 eV": 0.85}, "shares_at_the_fermi_level_percent": {"Sc 3d": 57, "Cu 3d": 7, "the rest": 36}, "states_at_the_fermi_level_per_eV_per_atom_of_its_element": {"Sc 3d": 0.99, "Cu 3d": 0.11}}, "structure": {"cell": {"a": 3.205, "b": 4.725, "c": 19.247}, "sites": [["Sc", "2a", 0, 0, 0], ["Sc", "4j", 0.5, 0, 0.383], ["Mg", "4i", 0, 0, 0.2281], ["Cu", "2c", 0.5, 0.5, 0], ["Cu", "4j", 0.5, 0, 0.115]], "relaxed_in": "r²SCAN", "starting_structure": "a calculated one from the Alexandria database"}, "ground_state": {"method": "r²SCAN", "program": "our DFT code", "energy_above_hull_meV_per_atom": 47, "magnetic_order": "none"}, "notes_on_the_results": {"notes": ["Within 1.5 eV of the Fermi level the density of states, per eV and atom and averaged over about 0.1 eV, is highest (1.17) at +1.00 eV. Within 1.5 eV of the Fermi level it is lowest (0.36) at the lower end of that range."]}, "run_times": {"this_property": ["Our DFT code, r²SCAN single point with density of states (8 atoms, 11×11×11 k-mesh, 21×21×21 k-mesh for the density of states): 64 s on 16 vCPUs (AMD EPYC)."]}}